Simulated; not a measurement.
{"fragment": "CH3C", "formula": "C2H3", "face": "Mo(111)", "about": "Part of a network of reactions for the thermal atomic layer deposition of Mo on itself. The slab was cut from the crystal at rev-vdW-DF2's lattice (a = 3.149 Å), and is 9.7 Å thick, with its lowest 50% of atoms held. In rev-vdW-DF2 its surface energy is 8% above that of the lowest face that was tried, (110). In rev-vdW-DF2's tests of this slab with Cl, CO and an adatom, a finer k-mesh than the energies' moved an energy of adsorption by up to 0.03 eV (1.5%), a wider cell (where the site was the same) by 0.010 eV (0.6%), and more held layers by 0.06 eV (3.7%), where the percentages are of those energies' mean size.", "method": "Plane-wave PAW DFT. rev-vdW-DF2 made the structures and vibrations, from starts that learned potentials proposed, and r²SCAN+rVV10, optB88-vdW and RPBE are single points on those structures. optB88-vdW is close kin to rev-vdW-DF2, so their agreement shows little, and RPBE has no dispersion, so it binds large fragments too weakly. A star marks what is adsorbed. Each fragment is alone in its cell on a clean face, where a film that grows is crowded and rough. Energies are electronic, with no zero-point energy unless they say so. The slab is Mo84, with its lowest 42 atoms held, in a cell of 1.20 nm² by 25 Å, with a dipole correction. Its k-mesh is 2×2 shifted for structures and 3×3 shifted for energies, which are extrapolated from a Gaussian smearing of 0.2 eV. Each energy had a search for lower electronic states. rev-vdW-DF2's also tested for a magnet, and the other methods have spin only where it found one. Free molecules and solids were relaxed in rev-vdW-DF2 too, in cells and meshes of their own, and each method has one cutoff for them and the slab. Atoms count as bonded within 1.22 times the sum of their covalent radii plus 0.1 Å, and hollows of different stacking aren't told apart. Wavenumbers are with the slab held still, so by the reduced mass the stretch of a bond to one of its atoms is too low, by up to about half where that atom is much the lighter.", "search": "The learned potential PET-MAD relaxed 40 starts, which were made by docking it at random sites. It then tried 16 changes to the lowest. Another learned potential relaxed 96 more starts. DFT relaxed 3 of the proposed structures.", "known_errors": ["Against 9 binding energies of H, O and small molecules on Ru, Rh and Ir, derived from measurements, the mean absolute error was 0.33 eV (29% of the mean size) in rev-vdW-DF2, 0.49 (43%) in r²SCAN+rVV10, 0.33 (29%) in optB88-vdW and 0.29 (25%) in RPBE. In rev-vdW-DF2, all of them were too strong. RPBE's error is mostly that of NH₃ and two alkanes, which it binds too weakly or not at all. In rev-vdW-DF2, 7 differences between them of over 0.2 eV (0.61 on average) were 25% off, and 100% had the right sign. So rev-vdW-DF2 missed our pass mark (0.2 eV and 25%, with differences under 50% off and 85% right in sign). Trends between faces are barely tested. No measured case had a halogen, a precursor or a large ligand, or was on Mo or a compound.", "A random 75 early fragments were searched again, about three times as hard and from another seed. In rev-vdW-DF2 that found a state over 0.1 eV lower (3% of a mean formation energy) in 6 of them, by at most 0.8 eV. The larger ones among them had had about 50 to 65 starts on PET-MAD, where later ones have 112."], "formation_energy_eV": {"reaction": "2 CH4(g) → CH3C* + 2.5 H2(g)", "rev-vdW-DF2": 1.1, "r²SCAN+rVV10": 1.23, "optB88-vdW": 1.18, "RPBE": 1.92, "range": "0.82 eV, 60% of their mean size (0.13 eV without RPBE)", "signs": "agree"}, "in_rev-vdW-DF2": {"bonded": "C to 4 Mo; C to 1 Mo", "bonds_to_the_slab_Å": {"C1–Mo(s)": [2.11, 2.18, 2.2, 2.25], "C2–Mo(s)": [2.61]}, "own_bonds_Å": {"C1–C2": 1.51, "C2–H3": 1.1, "C2–H4": 1.15, "C2–H5": 1.1}, "bader_charge_e": -1.0, "bader_charges_e": {"C1": -0.96, "C2": -0.03, "H3": 0.03, "H4": -0.06, "H5": 0.01}, "work_function_eV": {"clean": 4.27, "with_it": 4.05}, "d_band_centre_of_the_bonded_atoms_when_clean_eV": -0.17, "largest_move_of_a_slab_atom_Å": 0.2, "wavenumbers_cm-1": "148 167 232 333 401 431 937 955 1040 1314 1356 1429 2458 2888 2965", "structure_Å": "C1 0.00 0.00 0.51; C2 -0.57 -0.06 1.91; H3 0.12 0.35 2.67; H4 -1.54 0.53 2.03; H5 -0.88 -1.08 2.20; Mo(s) -0.69 -0.84 -1.38; Mo(s) 1.15 1.28 -0.70; Mo(s) 1.79 -1.27 0.02; Mo(s) -1.50 1.54 0.08"}, "run_times": ["a search for a fragment's poses with the learned potential PET-MAD (89 atoms): 151 s on 16 vCPUs (Intel Xeon).", "relaxations with a learned potential, and not DFT (89 atoms): 6 s on one shared H100.", "rev-vdW-DF2 relaxation of a slab, 4 runs (84 to 89 atoms): 71 to 948 s each on 16 vCPUs (AMD EPYC, Intel Xeon).", "rev-vdW-DF2 single point on a slab, with a search for lower electronic states, 3 runs (84 to 89 atoms): 55 to 929 s each on 16 vCPUs (AMD EPYC, Intel Xeon).", "r²SCAN+rVV10 single point on a slab, with a search for lower electronic states, 2 runs (84 to 89 atoms): 183 to 278 s each on 16 vCPUs (AMD EPYC, Intel Xeon).", "optB88-vdW single point on a slab, with a search for lower electronic states, 2 runs (84 to 89 atoms): 81 to 85 s each on 16 vCPUs (AMD EPYC, Intel Xeon).", "RPBE single point on a slab, with a search for lower electronic states, 2 runs (84 to 89 atoms): 110 to 168 s each on 16 vCPUs (AMD EPYC, Intel Xeon).", "rev-vdW-DF2 force constants of an adsorbate by finite differences in the DFT code (89 atoms): 551 s on 16 vCPUs (AMD EPYC)."]}